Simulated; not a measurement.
{"formula": "TiP3O9", "space_group": "Cc", "property": "a calculation that gave no result", "of": {"calculation": "magnetocrystalline anisotropy", "settings": {"functional": "r2SCAN", "self-consistent": false}}, "method": {"name": "magnetocrystalline anisotropy, for the crystal as relaxed in r²SCAN+U (U = 1.4 eV on Ti)", "program": "dft"}, "notes": ["The remaining notes are on the crystal's structure and ground state.", "r²SCAN+U can choose the wrong magnetic order, or give one to a crystal that really has none.", "A U can give moments to a compound with one d electron that really has none, as it does the metal SrVO₃, and VO₂, whose ions really pair."], "caution": "The crystal's structure or ground state is in some doubt; see the notes after the results.", "structure": {"cell": {"a": 13.373, "b": 19.452, "c": 9.581, "beta": 127.24}, "sites": [["Ti", "4a", 0, 0.0794, 0], ["Ti", "4a", 0.0022, 0.4113, 0.0009], ["Ti", "4a", 0.4799, 0.2551, 0.9629], ["P", "4a", 0.1298, 0.1974, 0.3011], ["P", "4a", 0.1307, 0.1368, 0.8105], ["P", "4a", 0.1486, 0.4723, 0.8403], ["P", "4a", 0.2232, 0.3571, 0.7055], ["P", "4a", 0.2536, 0.3112, 0.2551], ["P", "4a", 0.2638, 0.0224, 0.7731], ["P", "4a", 0.3416, 0.1361, 0.6464], ["P", "4a", 0.3492, 0.1975, 0.1489], ["P", "4a", 0.3612, 0.468, 0.6774], ["O", "4a", 0.0205, 0.219, 0.2947], ["O", "4a", 0.0349, 0.1062, 0.8243], ["O", "4a", 0.0536, 0.4626, 0.8734], ["O", "4a", 0.0856, 0.1696, 0.6413], ["O", "4a", 0.101, 0.165, 0.1395], ["O", "4a", 0.1254, 0.311, 0.5643], ["O", "4a", 0.1285, 0.4705, 0.2236], ["O", "4a", 0.133, 0.3337, 0.0888], ["O", "4a", 0.148, 0.0141, 0.1291], ["O", "4a", 0.1588, 0.4011, 0.7701], ["O", "4a", 0.2118, 0.1455, 0.4594], ["O", "4a", 0.2147, 0.1907, 0.9633], ["O", "4a", 0.2265, 0.2594, 0.3583], ["O", "4a", 0.2328, 0.08, 0.8589], ["O", "4a", 0.2562, 0.4101, 0.6121], ["O", "4a", 0.2836, 0.4767, 0.0248], ["O", "4a", 0.3208, 0.0615, 0.6903], ["O", "4a", 0.3322, 0.2688, 0.2119], ["O", "4a", 0.3395, 0.3254, 0.861], ["O", "4a", 0.3413, 0.3646, 0.3828], ["O", "4a", 0.3554, 0.1862, 0.7742], ["O", "4a", 0.3671, 0.0175, 0.4247], ["O", "4a", 0.37, 0.1416, 0.2698], ["O", "4a", 0.3949, 0.4971, 0.8446], ["O", "4a", 0.4456, 0.1337, 0.6301], ["O", "4a", 0.4479, 0.2091, 0.125], ["O", "4a", 0.4664, 0.4418, 0.6792]], "relaxed_in": "r²SCAN+U (U = 1.4 eV on Ti)", "starting_structure": "a measured one from the Crystallography Open Database"}, "ground_state": {"method": "r²SCAN+U", "program": "dft", "energy_above_hull_meV_per_atom": 0, "magnetic_order": "ferromagnetic", "kind_of_order_is_decided_in_this_method": false}, "notes_on_the_results": {"notes": ["The anisotropy is not settled, since second variation couldn't be solved, and self-consistent runs alone aren't made for an order of so low a symmetry. The finest k-mesh has 16 points, with a smearing of 0.05 eV.", "The remaining notes are on the crystal's structure and ground state.", "The magnetic order is undecided, since the lowest states are too close to rank with confidence.", "The gap depends on the order: in r²SCAN+U and on the same k-points, another state, with opposed spins and no net moment, has a gap that is 0.05 eV wider."]}, "run_times": {"this_calculation": ["r²SCAN single point with force-theorem magnetic anisotropy, stopped by an error (78 atoms, 12 k-points, spin-polarised): 11 min on 16 vCPUs (AMD EPYC).", "r²SCAN single point, 2 runs (78 atoms, spin-polarised): 6.2 min (12 k-points) and 24 min (16 k-points) on 16 vCPUs (AMD EPYC).", "pymatgen, Ewald sums of magnetic dipoles: 1 s on 4 vCPUs (Intel Xeon).", "Together these used 11 vCPU-hours."]}}